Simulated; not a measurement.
{"formula": "SiC", "space_group": "R3m", "property": "Bader charges", "method": {"name": "r²SCAN, with Bader's analysis of the density", "program": "our DFT code", "known_error": "In our tests on over 100 crystals, our DFT code's and VASP's mean charges of an element differed by 0.01 e in the median, and by about 0.3 e at most, in perchlorates, where our DFT code's match a calculation with all the electrons."}, "notes": ["A Bader charge is not an oxidation state: in a salt it's usually smaller, and in an alloy it also counts how the atoms share the space.", "Our own script averages the atoms' charges, and gives any maximum of the density on a bond between two like atoms of a non-metal or metalloid to those atoms.", "The remaining notes are on the crystal's structure and ground state.", "The gap in r²SCAN is typically 20 to 30% too narrow, by our tests."], "caution": "The crystal's structure or ground state is in some doubt; see the notes after the results.", "structure": {"cell": {"a": 3.079, "c": 52.864}, "sites": [["Si", "3a", 0, 0, 0], ["Si", "3a", 0, 0, 0.0953], ["Si", "3a", 0, 0, 0.2381], ["Si", "3a", 0, 0, 0.381], ["Si", "3a", 0, 0, 0.5238], ["Si", "3a", 0, 0, 0.6191], ["Si", "3a", 0, 0, 0.8095], ["C", "3a", 0, 0, 0.0357], ["C", "3a", 0, 0, 0.131], ["C", "3a", 0, 0, 0.2739], ["C", "3a", 0, 0, 0.4168], ["C", "3a", 0, 0, 0.5595], ["C", "3a", 0, 0, 0.6548], ["C", "3a", 0, 0, 0.8453]], "relaxed_in": "r²SCAN", "starting_structure": "a calculated one from the Materials Project"}, "values": {"mean_charges_e": {"Si": 2.88, "C": -2.88}, "mean_basin_volumes_Å3": {"Si": 4.3, "C": 16.4}}, "ground_state": {"method": "r²SCAN", "program": "our DFT code", "energy_above_hull_meV_per_atom": 0, "magnetic_order": "none"}, "notes_on_the_results": {"notes": ["The remaining notes are on the crystal's structure and ground state.", "Another structure of this formula is level with the crystal within the error of its estimate. The estimate rests on a stored DFT result in VASP's r²SCAN, shifted by a fit to the scale of our DFT code's r²SCAN. Only the shift depends on a structure that a learned potential relaxed."]}, "run_times": {"this_property": ["Our DFT code, r²SCAN single point with Bader charges (14 atoms, 361 k-points): 28 s on 4 vCPUs (Intel Xeon)."]}}